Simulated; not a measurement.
{"material": "amorphous SiO₂/largely crystalline HfO₂ with an oxide layer of 75% Pb and 25% Th", "family": "dipole layers between amorphous silica and largely crystalline hafnia", "design": {"dopant": "Pb", "codopant": "Th", "share": 25}, "added_cations_1e14_per_cm2": {"Pb": 5.44, "Th": 1.81}, "method": "Learned potentials made this structure. NEP89 quenched the two films, and PET-MAD relaxed them, and then, with every mass set to 25 u, melted the middle of the stack at 5000 K, held it at 3200 K for 4.5 ps, cooled it to 1400 K in 9 ps and then to 100 K, and relaxed it. r²SCAN at 500 eV (PAW, Γ point, dipole correction) then relaxed it for up to 12 steps, towards 0.12 eV/Å. Atoms tagged 0 stayed where the potentials put them, and those tagged 2 moved as one body. The undoped stacks' and crystalline oxides' values were calculated beforehand in the DFT code, with the same PAW files. A threshold shift is the vacuum step of a blank, which is the same stack with a layer of HfO₂, less this stack's.", "check_against_measurements": "This method missed its check: for six elements, differences between mean shifts were 0.32 V off, where 0.25 was allowed and predicting no change gives 0.44. That supports a large change's direction, and not its size. The other quantities are unchecked. No measured shift was compared for Pb. No measured shift was compared for Th.", "limits": "There is no silicon channel, gate metal or fixed charge, and the layer was put at the interface by hand. The potentials have no explicit long-range electrostatics. PET-MAD's energies favour large dipoles more than r²SCAN's do, so it probably exaggerates differences between layers. The slab's free faces can set its gap. The melt's height is fixed by an assumed volume for each oxide, which the added thickness mostly repeats.", "note": "This is one small glass. Its step scatters from glass to glass by 0.6 to 1.2 V, depending on the layer, so only the mean of many is a prediction. A state's shares are as the DFT code divides it among the atoms, and another division would give other shares.", "zero_of_the_shifts": "The blank only adds HfO₂ to HfO₂, which should shift nothing, yet its vacuum step lies 0.26 ± 0.05 V from that of the stack with no layer, for an unknown cause. So the zero of these shifts is unsure by about that much, and those from the blank were mostly more negative than the measured ones.", "threshold_shift_of_all_cells_V": {"mean": -0.705, "standard_error": 0.078, "cells": 128, "mean_from_the_stack_with_no_layer": -0.44}, "r2SCAN": {"vacuum_step_hafnia_less_silica_eV": 0.471, "slab_gap_eV": 3.241, "highest_filled_state_shares": {"O": 0.96, "Si": 0.0, "Hf": 0.04, "Pb": 0.0, "Th": 0.0}, "lowest_empty_state_shares": {"O": 0.61, "Si": 0.37, "Hf": 0.0, "Pb": 0.02, "Th": 0.0}, "threshold_shift_V": -1.422, "largest_force_left_eV_per_angstrom": 0.047, "dopants": {"Pb": {"effective_coordination_number": 3.41, "oxygen_bond_angstrom": 2.345, "share_of_its_oxygens_on_Si": 0.5, "share_of_its_oxygens_on_Hf": 0.62}, "Th": {"effective_coordination_number": 6.1, "oxygen_bond_angstrom": 2.333, "share_of_its_oxygens_on_Si": 0.08, "share_of_its_oxygens_on_Hf": 0.92}}, "Si_O_Si_bridges": 41, "oxygens_on_one_Si": 13, "O_O_bonds": 0}, "structure_from_the_learned_potentials": {"cell_angstrom": [10.5, 10.5, 30.0], "elements": "O O O O Si O O Si O O O Si O O Si O O Si O O O O O O O O O O Si O Si O Si O O Si O Si O O O O Si O Si O O Si O O Si Si Si O O Si O O O O O Si Si O Si Si O Si Si Si O O O O O O O O O O Hf Hf Hf Hf Hf O Hf O O Hf Hf O O O O O O O O Hf O O O Hf Hf O Hf O O Hf Hf O Hf O O Hf O O O O O O Hf O O Hf Hf Hf O O Hf Hf Hf O Hf O O O O O O O O O O O Pb Pb Pb O O O O O Th O Pb Pb Pb Th O O", "tags": "010000101011000010001100101101100111011101101010101010001111111000110110212121212221211122121222221122121221111222212111122112112111222211111221111111111111111111", "positions_angstrom": [[1.927, 1.31, 7.824], [6.414, 9.021, 11.563], [3.949, 4.829, 6.053], [0.362, 1.265, 5.704], [1.901, 1.433, 6.192], [4.692, 8.739, 5.569], [5.101, 10.493, 15.998], [2.369, 4.428, 6.183], [10.329, 0.861, 11.771], [0.579, 6.617, 7.627], [9.35, 8.278, 13.429], [3.646, 0.585, 15.628], [9.398, 4.539, 7.404], [5.057, 4.369, 8.254], [8.849, 8.543, 6.249], [2.846, 0.21, 5.677], [1.054, 9.012, 12.138], [0.757, 1.27, 8.941], [10.086, 7.746, 5.528], [2.122, 8.178, 6.048], [9.745, 8.831, 10.379], [6.929, 5.614, 14.053], [7.41, 8.107, 5.616], [7.438, 3.297, 8.63], [5.211, 2.633, 10.294], [5.612, 6.641, 6.863], [4.96, 7.903, 9.74], [1.216, 7.819, 14.417], [5.364, 5.053, 6.823], [10.428, 3.724, 12.004], [8.449, 2.308, 15.433], [6.166, 9.104, 7.687], [8.04, 3.655, 7.152], [2.055, 2.205, 12.408], [10.462, 5.21, 9.768], [8.53, 8.636, 9.332], [9.86, 1.13, 8.136], [0.259, 9.909, 11.056], [5.137, 1.894, 13.252], [0.802, 2.491, 9.975], [2.357, 2.89, 5.63], [7.793, 10.086, 9.542], [7.131, 5.294, 12.503], [6.804, 4.389, 6.342], [0.655, 2.324, 11.608], [1.598, 4.3, 7.639], [3.039, 10.494, 14.241], [5.981, 8.136, 6.38], [7.044, 1.088, 11.626], [1.528, 5.65, 5.428], [6.658, 2.2, 12.788], [9.491, 1.085, 6.549], [5.908, 3.372, 9.172], [8.904, 10.156, 6.097], [3.611, 9.394, 7.875], [0.962, 7.053, 6.11], [2.567, 5.021, 20.945], [0.441, 6.375, 12.2], [7.564, 7.438, 9.848], [1.149, 10.432, 9.801], [8.555, 5.513, 11.747], [6.654, 10.4, 10.646], [6.224, 7.587, 10.74], [8.875, 8.168, 7.823], [4.966, 9.235, 8.766], [0.256, 5.11, 8.142], [6.067, 6.284, 11.668], [10.11, 5.218, 11.39], [3.306, 9.262, 6.276], [0.33, 7.787, 13.056], [5.282, 0.0, 9.74], [8.444, 2.309, 6.329], [2.564, 6.566, 24.509], [8.794, 7.052, 19.825], [2.56, 1.317, 24.512], [9.877, 3.076, 15.445], [6.062, 9.006, 24.568], [7.778, 9.063, 18.598], [4.309, 1.356, 22.558], [1.953, 2.497, 20.346], [9.563, 5.195, 23.038], [4.313, 2.609, 24.142], [0.814, 7.858, 24.14], [3.754, 3.461, 20.277], [7.811, 7.859, 24.14], [7.039, 0.896, 18.497], [8.098, 5.035, 19.854], [8.943, 10.378, 20.498], [7.812, 1.359, 22.557], [0.813, 2.608, 24.141], [0.176, 3.374, 19.671], [2.563, 9.007, 24.572], [8.524, 2.962, 19.98], [0.814, 4.08, 22.752], [0.808, 1.358, 22.556], [2.563, 3.758, 24.57], [9.561, 6.563, 24.51], [7.81, 6.608, 22.555], [2.474, 0.071, 16.684], [8.999, 0.328, 18.192], [6.061, 6.565, 24.51], [9.563, 3.754, 24.563], [8.884, 5.698, 16.01], [2.565, 10.445, 23.043], [3.363, 3.747, 17.067], [6.062, 1.316, 24.512], [6.062, 5.195, 23.039], [7.32, 3.243, 16.123], [0.005, 1.535, 18.744], [7.852, 8.644, 20.608], [4.374, 9.087, 20.541], [7.812, 9.332, 22.752], [6.062, 10.445, 23.042], [9.563, 9.003, 24.563], [6.063, 3.757, 24.567], [5.98, 9.507, 17.513], [4.31, 6.606, 22.553], [9.611, 4.644, 18.35], [6.175, 10.263, 20.99], [6.044, 7.865, 20.341], [5.543, 2.642, 20.526], [4.312, 4.08, 22.753], [4.312, 7.857, 24.14], [4.846, 4.765, 16.098], [2.635, 10.094, 20.879], [7.813, 2.609, 24.141], [6.849, 5.106, 16.038], [7.119, 1.566, 20.392], [4.312, 9.33, 22.753], [9.867, 4.9, 20.909], [0.133, 4.626, 16.552], [5.238, 6.392, 19.142], [9.564, 10.445, 23.04], [0.816, 9.331, 22.753], [2.563, 5.194, 23.04], [7.812, 4.081, 22.751], [5.263, 7.682, 17.603], [8.672, 0.89, 16.207], [3.665, 2.274, 18.464], [10.278, 9.446, 17.464], [4.059, 4.782, 18.73], [9.563, 1.313, 24.513], [0.812, 6.606, 22.555], [7.426, 8.548, 16.16], [7.816, 1.961, 13.928], [3.558, 7.438, 19.803], [2.603, 6.976, 15.985], [1.356, 6.747, 20.239], [3.578, 3.66, 13.764], [6.758, 3.73, 12.245], [4.404, 10.026, 18.808], [7.037, 5.68, 18.088], [3.539, 2.238, 15.619], [2.074, 4.687, 15.653], [2.211, 0.646, 18.938], [6.252, 5.264, 20.668], [3.57, 0.482, 12.166], [0.721, 10.127, 15.193], [7.591, 9.429, 14.181], [9.079, 7.432, 17.443], [1.423, 3.788, 17.996], [0.702, 6.595, 17.08]]}, "structure_after_r2SCAN": {"cell_angstrom": [10.5, 10.5, 30.0], "elements": "O O O O Si O O Si O O O Si O O Si O O Si O O O O O O O O O O Si O Si O Si O O Si O Si O O O O Si O Si O O Si O O Si Si Si O O Si O O O O O Si Si O Si Si O Si Si Si O O O O O O O O O O Hf Hf Hf Hf Hf O Hf O O Hf Hf O O O O O O O O Hf O O O Hf Hf O Hf O O Hf Hf O Hf O O Hf O O O O O O Hf O O Hf Hf Hf O O Hf Hf Hf O Hf O O O O O O O O O O O Pb Pb Pb O O O O O Th O Pb Pb Pb Th O O", "tags": "010000101011000010001100101101100111011101101010101010001111111000110110212121212221211122121222221122121221111222212111122112112111222211111221111111111111111111", "positions_angstrom": [[1.927, 1.31, 7.824], [6.432, 8.96, 11.514], [3.949, 4.829, 6.053], [0.362, 1.265, 5.704], [1.901, 1.433, 6.192], [4.692, 8.739, 5.569], [5.139, 10.4, 15.793], [2.369, 4.428, 6.183], [10.316, 0.831, 11.736], [0.579, 6.617, 7.627], [9.408, 8.232, 13.384], [3.688, 0.5, 15.416], [9.398, 4.539, 7.404], [5.057, 4.369, 8.254], [8.849, 8.543, 6.249], [2.846, 0.21, 5.677], [1.088, 8.979, 12.084], [0.757, 1.27, 8.941], [10.086, 7.746, 5.528], [2.122, 8.178, 6.048], [9.761, 8.784, 10.367], [6.865, 5.406, 13.902], [7.41, 8.107, 5.616], [7.438, 3.297, 8.63], [5.149, 2.562, 10.212], [5.612, 6.641, 6.863], [4.949, 7.878, 9.696], [1.293, 7.771, 14.342], [5.364, 5.053, 6.823], [10.331, 3.7, 11.961], [8.506, 2.16, 15.294], [6.166, 9.104, 7.687], [8.04, 3.655, 7.152], [2.008, 2.256, 12.385], [10.477, 5.201, 9.748], [8.54, 8.603, 9.335], [9.86, 1.13, 8.136], [0.268, 9.884, 11.035], [5.219, 2.0, 13.167], [0.788, 2.489, 9.962], [2.357, 2.89, 5.63], [7.812, 10.05, 9.515], [7.152, 5.226, 12.351], [6.804, 4.389, 6.342], [0.618, 2.32, 11.6], [1.598, 4.3, 7.639], [3.095, 10.436, 14.022], [5.981, 8.136, 6.38], [7.068, 1.048, 11.545], [1.528, 5.65, 5.428], [6.728, 2.205, 12.656], [9.491, 1.085, 6.549], [5.905, 3.364, 9.176], [8.904, 10.156, 6.097], [3.611, 9.394, 7.875], [0.962, 7.053, 6.11], [2.526, 4.838, 20.689], [0.501, 6.333, 12.15], [7.556, 7.399, 9.788], [1.135, 10.413, 9.766], [8.579, 5.602, 11.683], [6.671, 10.342, 10.616], [6.216, 7.54, 10.683], [8.875, 8.168, 7.823], [4.966, 9.235, 8.766], [0.256, 5.11, 8.142], [6.054, 6.199, 11.545], [10.116, 5.209, 11.365], [3.306, 9.262, 6.276], [0.385, 7.746, 13.001], [5.301, -0.017, 9.724], [8.444, 2.309, 6.329], [2.534, 6.349, 24.266], [8.763, 6.828, 19.581], [2.53, 1.1, 24.268], [9.942, 2.897, 15.296], [6.032, 8.789, 24.324], [7.762, 8.867, 18.416], [4.279, 1.139, 22.314], [1.992, 2.303, 20.134], [9.532, 4.978, 22.794], [4.282, 2.392, 23.898], [0.783, 7.641, 23.896], [3.781, 3.304, 20.075], [7.781, 7.642, 23.896], [7.057, 0.704, 18.272], [8.082, 4.8, 19.622], [8.941, 10.16, 20.283], [7.781, 1.142, 22.313], [0.782, 2.391, 23.897], [0.183, 3.177, 19.482], [2.532, 8.79, 24.328], [8.531, 2.736, 19.77], [0.783, 3.863, 22.508], [0.778, 1.141, 22.312], [2.532, 3.541, 24.326], [9.53, 6.346, 24.266], [7.779, 6.392, 22.311], [2.521, -0.036, 16.475], [9.023, 0.126, 18.043], [6.03, 6.348, 24.266], [9.532, 3.537, 24.319], [8.883, 5.524, 15.792], [2.534, 10.228, 22.799], [3.353, 3.581, 16.912], [6.032, 1.099, 24.268], [6.032, 4.978, 22.795], [7.372, 3.042, 16.044], [0.027, 1.333, 18.568], [7.829, 8.407, 20.407], [4.361, 8.888, 20.326], [7.781, 9.115, 22.508], [6.032, 10.228, 22.798], [9.532, 8.786, 24.319], [6.032, 3.54, 24.323], [5.99, 9.403, 17.323], [4.28, 6.389, 22.309], [9.599, 4.404, 18.138], [6.171, 10.048, 20.742], [6.018, 7.637, 20.186], [5.559, 2.442, 20.325], [4.282, 3.863, 22.509], [4.281, 7.64, 23.896], [4.849, 4.576, 15.835], [2.601, 9.848, 20.64], [7.782, 2.392, 23.897], [6.873, 4.886, 15.884], [7.112, 1.363, 20.189], [4.282, 9.113, 22.509], [9.84, 4.701, 20.679], [0.153, 4.472, 16.379], [5.242, 6.235, 18.922], [9.533, 10.228, 22.796], [0.786, 9.114, 22.51], [2.532, 4.978, 22.796], [7.781, 3.864, 22.507], [5.309, 7.549, 17.409], [8.699, 0.7, 15.991], [3.715, 2.126, 18.273], [10.279, 9.27, 17.254], [4.062, 4.635, 18.512], [9.532, 1.096, 24.269], [0.781, 6.389, 22.312], [7.445, 8.459, 15.963], [7.898, 1.961, 13.766], [3.54, 7.261, 19.533], [2.597, 6.905, 15.964], [1.325, 6.587, 20.012], [3.74, 3.847, 13.759], [6.921, 3.666, 11.951], [4.405, 9.866, 18.607], [7.028, 5.494, 17.865], [3.561, 2.144, 15.438], [2.1, 4.619, 15.503], [2.24, 0.488, 18.737], [6.218, 5.034, 20.417], [3.597, 0.69, 12.022], [0.762, 10.093, 15.016], [7.674, 9.49, 14.096], [9.048, 7.278, 17.222], [1.428, 3.566, 17.784], [0.671, 6.43, 16.971]]}, "run_times": ["melt and quench of 2 cells with the learned potential PET-MAD, 64 runs (162 atoms): 2,107 to 6,017 s each on 4 vCPUs (AMD EPYC, Intel Xeon).", "r²SCAN relaxation, 128 runs (162 atoms): 150 to 1,161 s each on 16 vCPUs (AMD EPYC, Intel Xeon).", "HSE06 single point, 4 runs (162 atoms): 513 to 1,019 s each on 16 vCPUs (AMD EPYC, Intel Xeon)."]}